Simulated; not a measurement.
{"fragment": "Ti(N(CH3)2)2Cl", "formula": "TiC4H12N2Cl", "face": "TiN(100)", "about": "Part of a network of reactions for the thermal atomic layer deposition of TiN on itself. The slab was cut from the crystal at rev-vdW-DF2's lattice (a = 4.230 Å), and is 6.4 Å thick, with its lowest 50% of atoms held and N and Ti outermost. In rev-vdW-DF2 it had the lowest surface energy of 6 endings with the film's own formula, of 6 low-index faces that aren't polar, each in its smallest cell. In rev-vdW-DF2's tests of this slab with Cl, CO and an adatom, a finer k-mesh than the energies' moved an energy of adsorption by up to 0.03 eV (1.4%), a wider cell (where the site was the same) by 0.010 eV (0.5%), and more held layers by 0.12 eV (6.2%), where the percentages are of those energies' mean size. Its low work function can bring the program's warning of density in the vacuum, but 7.5 Å more vacuum moved the energies of NH₃, NH₂ and Br by under 0.001 eV (0.1% of their binding). Vibrations are taken on a rigid slab, so by the reduced mass the stretch of a bond to one of its N, other than H's, can be a quarter or more too low.", "method": "Plane-wave PAW DFT. rev-vdW-DF2 made the structures and vibrations, from starts that learned potentials proposed, and r²SCAN+rVV10, optB88-vdW and RPBE are single points on those structures. optB88-vdW is close kin to rev-vdW-DF2, so their agreement shows little, and RPBE has no dispersion, so it binds large fragments too weakly. A star marks what is adsorbed. Each fragment is alone in its cell on a clean face, where a film that grows is crowded and rough. Energies are electronic, with no zero-point energy unless they say so. The slab is Ti48N48, with its lowest 48 atoms held, in a cell of 1.07 nm² by 25 Å, with a dipole correction. Its k-mesh is 2×2 shifted for structures and 3×3 for energies, which are extrapolated from a Gaussian smearing of 0.2 eV. Each energy had a search for lower electronic states. rev-vdW-DF2's also tested for a magnet, and the other methods have spin only where it found one. Free molecules and solids were relaxed in rev-vdW-DF2 too, in cells and meshes of their own, and each method has one cutoff for them and the slab. Atoms count as bonded within 1.22 times the sum of their covalent radii plus 0.1 Å, and hollows of different stacking aren't told apart. Wavenumbers are with the slab held still, so by the reduced mass the stretch of a bond to one of its atoms is too low, by up to about half where that atom is much the lighter.", "search": "The learned potential PET-MAD relaxed 112 starts, which were made by docking it at random sites. It then tried 96 changes to the lowest. Another learned potential relaxed 144 more starts. DFT relaxed 5 of the proposed structures.", "known_errors": ["Against 9 binding energies of H, O and small molecules on Ru, Rh and Ir, derived from measurements, the mean absolute error was 0.33 eV (29% of the mean size) in rev-vdW-DF2, 0.49 (43%) in r²SCAN+rVV10, 0.33 (29%) in optB88-vdW and 0.29 (25%) in RPBE. In rev-vdW-DF2, all of them were too strong. RPBE's error is mostly that of NH₃ and two alkanes, which it binds too weakly or not at all. In rev-vdW-DF2, 7 differences between them of over 0.2 eV (0.61 on average) were 25% off, and 100% had the right sign. So rev-vdW-DF2 missed our pass mark (0.2 eV and 25%, with differences under 50% off and 85% right in sign). Trends between faces are barely tested. No measured case had a halogen, a precursor or a large ligand, or was on Mo or a compound.", "In all 26 whole reactions that were checked against tabulated enthalpies (of metal halides, carbonyls and RuO₄), all four methods put the way from the gaseous precursor to the film too far uphill, by a mean 1.6 to 1.9 eV a molecule (47% to 57% of the mean size). Their spread doesn't show this error, and how it's shared among the steps is unknown.", "A random 75 early fragments were searched again, about three times as hard and from another seed. In rev-vdW-DF2 that found a state over 0.1 eV lower (3% of a mean formation energy) in 6 of them, by at most 0.8 eV. The larger ones among them had had about 50 to 65 starts on PET-MAD, where later ones have 112."], "formation_energy_eV": {"reaction": "Ti(solid) + 4 CH4(g) + 2 NH3(g) + HCl(g) → Ti(N(CH3)2)2Cl* + 5.5 H2(g)", "rev-vdW-DF2": -0.71, "r²SCAN+rVV10": -0.7, "optB88-vdW": -1.13, "RPBE": 2.39, "range": "3.52 eV, 286% of their mean size (0.43 eV without RPBE)", "signs": "differ, but only by RPBE's"}, "in_rev-vdW-DF2": {"bonded": "Ti to 1 N and 4 Ti; N to 1 Ti (×2); Cl to 1 Ti", "bonds_to_the_slab_Å": {"Ti1–N(s)": [1.96], "Ti1–Ti(s)": [2.73, 2.9, 3.12, 3.35], "N6–Ti(s)": [2.28], "N15–Ti(s)": [2.32], "Cl20–Ti(s)": [2.77]}, "own_bonds_Å": {"Ti1–N6": 2.03, "C2–N6": 1.47, "N6–C7": 1.47, "Ti1–C11": 2.55, "Ti1–N15": 2.02, "C11–N15": 1.46, "N15–C16": 1.46, "Ti1–Cl20": 2.35}, "bader_charge_e": -0.21, "bader_charges_e": {"Ti1": 1.67, "C2": 0.3, "N6": -1.16, "C7": 0.31, "C11": 0.28, "N15": -1.17, "C16": 0.35, "Cl20": -0.7}, "work_function_eV": {"clean": 3.17, "with_it": 2.91}, "d_band_centre_of_the_bonded_atoms_when_clean_eV": 0.79, "largest_move_of_a_slab_atom_Å": 0.15, "wavenumbers_cm-1": "63 79 91 105 120 131 159 170 173 183 200 234 236 239 267 285 292 309 340 357 387 392 502 525 884 913 1020 1035 1052 1057 1096 1101 1102 1120 1200 1205 1363 1366 1385 1392 1408 1412 1422 1431 1435 1446 1458 1464 2715 2798 2829 2863 2879 2884 2893 2909 2924 2994 3046 3055", "poses_and_their_eV_above_it_on_the_structures_mesh": [["Ti to 1 N and 4 Ti; N to 1 Ti (×2); Cl to 1 Ti", 0.0], ["Ti to 1 N and 4 Ti; N to 1 Ti (×2); Cl to 1 Ti", 0.04], ["Ti to 1 N and 4 Ti; N to 1 Ti; Cl to 1 Ti", 0.17], ["Ti to 1 N and 3 Ti; N to 1 Ti; Cl to 1 Ti", 0.43]], "structure_Å": "Ti1 0.00 0.00 1.99; C2 0.41 2.89 2.78; H3 0.10 3.93 2.53; H4 1.41 2.72 2.37; H5 0.46 2.84 3.89; N6 -0.56 1.94 2.24; C7 -1.88 2.29 2.79; H8 -2.16 3.32 2.47; H9 -1.86 2.28 3.89; H10 -2.64 1.59 2.45; C11 1.88 -1.47 2.89; H12 1.87 -1.43 4.00; H13 2.67 -2.16 2.55; H14 0.93 -1.98 2.58; N15 1.99 -0.14 2.30; C16 3.01 0.64 2.99; H17 3.09 1.64 2.56; H18 2.79 0.74 4.07; H19 4.01 0.16 2.89; Cl20 -1.97 -1.09 2.68; Ti(s) -0.48 1.77 -0.03; Ti(s) -2.19 -0.84 -0.06; Ti(s) 0.38 -2.55 -0.15; Ti(s) 2.10 0.01 -0.02; N(s) -0.04 -0.38 0.07"}, "run_times": ["a search for a fragment's poses with the learned potential PET-MAD (116 atoms): 1,158 s on 16 vCPUs (Intel Xeon).", "relaxations with a learned potential, and not DFT (116 atoms): 25 s on one shared H100.", "rev-vdW-DF2 relaxation of a slab, 6 runs (96 to 116 atoms): 72 to 595 s each on 16 vCPUs (AMD EPYC, Intel Xeon).", "rev-vdW-DF2 single point on a slab, with a search for lower electronic states, 3 runs (96 to 116 atoms): 53 to 733 s each on 16 vCPUs (AMD EPYC, Intel Xeon).", "r²SCAN+rVV10 single point on a slab, with a search for lower electronic states, 2 runs (96 to 116 atoms): 141 to 314 s each on 16 vCPUs (AMD EPYC, Intel Xeon).", "optB88-vdW single point on a slab, with a search for lower electronic states, 2 runs (96 to 116 atoms): 53 to 143 s each on 16 vCPUs (AMD EPYC, Intel Xeon).", "RPBE single point on a slab, with a search for lower electronic states, 2 runs (96 to 116 atoms): 125 to 161 s each on 16 vCPUs (Intel Xeon).", "rev-vdW-DF2 force constants of an adsorbate by finite differences in the DFT code, 4 runs (116 atoms): 488 to 930 s each on 16 vCPUs (AMD EPYC, Intel Xeon)."]}